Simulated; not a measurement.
{"formula": "FeNi6Zn2", "space_group": "P-62m", "property": "electric field gradients and quadrupole couplings", "method": {"name": "r²SCAN", "program": "our DFT code", "known_error": "In our tests on 74 crystals, none a known magnet or with a U, 83 quadrupole couplings lay typically 10% from the measured ones, but small ones can be far off, and in four salts with nearly degenerate d orbitals Fe's Mössbauer splittings were mostly 1.6 to 3 times too large."}, "notes": ["The gradients are for atoms at rest. Vzz is the tensor's principal value of largest size. A coupling is the size of eQVzz/h, for the isotope's tabulated quadrupole moment Q (Stone, IAEA, INDC(NDS)-0833, 2021). A site's number counts its element's sites in the structure's order.", "The gradients are those of the magnetic state, whose order, uneven filling of the orbitals or slight distortion can give a site a gradient or an asymmetry that the structure's symmetry forbids. Where it makes a site's atoms differ, the largest is given. An NQR line leaves out the hyperfine field of that order, which would split it.", "The remaining notes are on the crystal's structure and ground state.", "r²SCAN puts the magnetic metals Cr, Fe and Co too low in energy beside many of their compounds, so one that has been made can seem unstable, most of all where that element is among its competing phases.", "r²SCAN can give a metal moments that are too large, or that the real one lacks, and can choose the wrong order."], "caution": "Some of these results are doubtful; see the notes after them.", "values": {"sites": {"Fe": {"Vzz_1e21_V_per_m2": -0.51, "asymmetry": 0.0}, "Ni1": {"Vzz_1e21_V_per_m2": -0.29, "asymmetry": 0.22, "isotope": "61Ni", "quadrupole_coupling_size_MHz": 1.12, "highest_NQR_line_MHz": 0.563}, "Ni2": {"Vzz_1e21_V_per_m2": 1.64, "asymmetry": 0.63, "isotope": "61Ni", "quadrupole_coupling_size_MHz": 6.41, "highest_NQR_line_MHz": 3.41}, "Zn": {"Vzz_1e21_V_per_m2": 4.78, "asymmetry": 0.0, "Vzz_axis": "along c (towards a neighbouring Zn)", "isotope": "67Zn", "quadrupole_coupling_size_MHz": 14.1, "highest_NQR_line_MHz": 4.23}}}, "structure": {"cell": {"a": 6.831, "c": 2.495}, "sites": [["Fe", "1a", 0, 0, 0], ["Ni", "3f", 0.3555, 0, 0], ["Ni", "3g", 0.7003, 0, 0.5], ["Zn", "2d", "1/3", "2/3", 0.5]], "relaxed_in": "r²SCAN", "starting_structure": "a calculated one from the Alexandria database"}, "ground_state": {"method": "r²SCAN", "program": "our DFT code", "energy_above_hull_meV_per_atom": 121, "magnetic_order": "ferromagnetic"}, "notes_on_the_results": {"notes": ["The gradient at Ni1 and Ni2 is less sure than the known error says. In our repeats of gradients over 0.3 × 10²¹ V/m² that passed our other checks, our DFT code's and VASP's sizes differed by over a quarter at 17 of 48 sites of Ni and 12 of 44 of Ir, against 4% of all others.", "At Fe, Ni1 and Ni2, a coarser mesh of k-points may change the gradient by up to a quarter, or by 0.04 × 10²¹ V/m² where it is small."]}, "run_times": {"this_property": ["Our DFT code, r²SCAN single point with electric field gradients, 2 runs (9 atoms, spin-polarised): 78 s (2,500 k-points) and 1.9 min (4,752 k-points) on 16 vCPUs (AMD EPYC)."]}}